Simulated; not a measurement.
{"formula": "Hf4Te5S", "space_group": "C2/m", "property": "band gap", "method": {"name": "HSE06, without phonons or spin–orbit coupling, but for the values that name the coupling", "program": "dft", "known_error": "In our tests HSE06 closed several narrow gaps, of up to 0.3 eV, and an optical one of 0.75 eV. A zero can also be false where the real crystal has a lower symmetry."}, "notes": ["The calculation keeps the crystal's symmetry, so it could miss a gap that needs orbitals or charges to order, or atoms to pair."], "structure": {"cell": {"a": 17.277, "b": 3.855, "c": 7.876, "beta": 102.56}, "sites": [["Hf", "4i", 0.1466, 0, 0.571], ["Hf", "4i", 0.499, 0, 0.7113], ["Te", "2a", 0, 0, 0], ["Te", "4i", 0.3282, 0, 0.6825], ["Te", "4i", 0.3342, 0, 0.1582], ["S", "2c", 0, 0, 0.5]], "relaxed_in": "r²SCAN+rVV10", "starting_structure": "a calculated one from the Alexandria database"}, "values": {"band_gap_eV": 0.0, "band_gap_with_spin_orbit_eV": 0.0}, "ground_state": {"method": "r²SCAN+rVV10", "program": "dft", "energy_above_hull_meV_per_atom": 71, "band_gap_eV": 0.0, "band_gap_with_spin_orbit_eV": 0.0, "magnetic_order": "none"}, "notes_on_the_results": {"notes": ["When HSE06 is made self-consistent with spin–orbit coupling, there is still no gap."]}, "run_times": {"this_property": ["HSE06 single point with band energies (10 atoms, 80 k-points, bands at 7 k-points): 57 s on 16 vCPUs (Intel Xeon).", "r²SCAN+SOC single point with band energies (10 atoms, 120 k-points, with a search for the band edges over many further k-points): 63 s on 16 vCPUs (Intel Xeon).", "HSE06+SOC single point with band energies (10 atoms, 80 k-points, bands at 4 k-points): 11 min on 16 vCPUs (Intel Xeon).", "r²SCAN single point (10 atoms, 36 k-points): 13 s on 4 vCPUs (Intel Xeon).", "r²SCAN single point (10 atoms, 405 k-points): 20 s on 16 vCPUs (Intel Xeon).", "r²SCAN single point with band energies (10 atoms, 200 k-points, bands at 282 k-points): 14 s on 16 vCPUs (AMD EPYC).", "Together these used 3.7 vCPU-hours."]}}